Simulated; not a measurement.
{"formula": "CdSc2Se4", "space_group": "Fd-3m", "property": "surface energy and band edges", "of": {"face": "(1 0 0)", "terminations": ["2 Se, with 2 Sc at 0.11 Å beneath it as cut", "Cd, with 2 Se at 1.30 Å beneath it as cut"]}, "method": {"name": "r²SCAN+rVV10 on a slab", "program": "dft"}, "notes": ["The cut breaks 6.3 Sc–Se (2.70 Å) and 3.2 Cd–Se (2.62 Å) bonds per nm², for the two new faces together.", "The slab's two sides differ, so its energy and stress are their means, and any pair of numbers is in the order of the terminations.", "The slab is bare and stoichiometric. A learned potential (PET-OMat) chose its cut."], "caution": "Some of these results are doubtful; see the notes after them.", "values": {"mean_surface_energy_J_per_m2": null, "ionisation_energy_eV": null, "electron_affinity_eV": null}, "structure": {"origin_choice": 2, "cell": {"a": 11.229}, "sites": [["Cd", "8a", 0.125, 0.125, 0.125], ["Sc", "16d", 0.5, 0.5, 0.5], ["Se", "32e", 0.2596, 0.2596, 0.2596]], "relaxed_in": "r²SCAN+rVV10", "starting_structure": "a calculated one from the Materials Project", "slab": {"atoms": 42, "thickness_A": 16.8, "surface_cell": {"a": 7.94, "b": 7.94, "gamma": 90.0}}}, "ground_state": {"method": "r²SCAN+rVV10", "program": "dft", "energy_above_hull_meV_per_atom": 0, "magnetic_order": "none"}, "notes_on_the_results": {"notes": ["As cut, the slab has an electric field inside, from a polar cut or from charge that passes between its sides, and it wasn't relaxed. Another termination of this face needn't have one. Such a field tilts a slab's levels, and makes its energy depend on its thickness. So its figures are unreliable, and none is given as a value.", "The remaining notes are on the crystal's structure and ground state.", "At its size, the gap in r²SCAN+rVV10 is typically 20 to 40% too narrow, by our tests, and can be under half the real one."], "on_the_method": {"known_error": "None applies, since it gives no value."}}, "run_times": {"this_property": ["The learned potential PET-OMat, first guess at the structure, which DFT may not use (14 atoms): 9 s on 4 vCPUs (Intel Xeon).", "The learned potential PET-OMat, screening and relaxations of candidate slabs, 3 runs (at most 128 atoms): from 1.8 min (1 face) to 7.0 min (8 faces) on 16 vCPUs (AMD EPYC), summing to 11 min.", "r²SCAN+rVV10 single point, 8 runs: from 30 s (14 atoms, 108 k-points) to 9.2 min (42 atoms, 49 k-points, cell with vacuum) on 4 vCPUs, summing to 23 min.", "r²SCAN+rVV10 single point, 15 runs: from 29 s (56 atoms, 6 k-points, cell with vacuum) to 4.2 min (84 atoms, 8 k-points, cell with vacuum) on 16 vCPUs, summing to 23 min.", "r²SCAN+rVV10 single point (28 atoms, 336 k-points): 6 s on one H100 GPU.", "r²SCAN+rVV10 relaxation in a fixed cell, 5 runs (6 k-points, cell with vacuum): from 46 s (42 atoms, 8 steps) to 2.0 min (56 atoms, 10 steps) on 16 vCPUs (AMD EPYC), summing to 7.0 min.", "r²SCAN+rVV10 relaxation in a fixed cell (84 atoms, 6 k-points, cell with vacuum, 7 steps): 9 s on one H100 GPU.", "r²SCAN+rVV10 single point with band energies (84 atoms, 8 k-points, bands at 14 k-points, cell with vacuum): 10 s on one H100 GPU.", "r²SCAN+rVV10 single point with band energies (14 atoms, 4×4×4 k-mesh, bands at 1 k-point): 17 s on 4 vCPUs (Intel Xeon Platinum 8259CL).", "r²SCAN+rVV10 single point with band energies, 2 runs (12 k-points, bands at 14 k-points, cell with vacuum): 1.9 min (70 atoms) and 2.1 min (84 atoms) on 16 vCPUs (AMD EPYC).", "HSE06 single point (14 atoms, 4×4×4 k-mesh): 27 s on 16 vCPUs (AMD EPYC).", "HSE06 single point, 3 runs (6 k-points, cell with vacuum): from 3.1 min (42 atoms) to 6.5 min (56 atoms) on 16 vCPUs (AMD EPYC), summing to 16 min.", "Together these used 18 vCPU-hours and 26 s of an H100.", "These runs were for 6 cuts of its faces together."]}}